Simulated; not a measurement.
{"formula": "Mg3Ag4Zn2In2", "space_group": "P-3m1", "property": "plasma frequency and Fermi velocity", "method": {"name": "r²SCAN", "program": "The DFT code and BoltzTraP2 26.3.1", "known_error": "In our tests on 28 metals, its plasma frequencies missed the measured ones by 13% in the median and were mostly too high, most of all in the magnets Fe and FeSn, at 1.7 and 2.6 times the measured."}, "notes": ["BoltzTraP2 interpolated the bands from 846 irreducible k-points. The sums over the Fermi surface are at 300 K, without spin–orbit coupling. The plasma frequency is Drude's, unscreened. All electrons are taken to have one mean free path λ, which isn't calculated. Correlations that make electrons heavier are left out."], "structure": {"cell": {"a": 4.619, "c": 11.151}, "sites": [["Mg", "1a", 0, 0, 0], ["Mg", "2c", 0, 0, 0.2656], ["Ag", "2d", "1/3", "2/3", 0.1541], ["Ag", "2d", "1/3", "2/3", 0.6764], ["Zn", "2d", "1/3", "2/3", 0.9119], ["In", "2d", "1/3", "2/3", 0.4245]], "relaxed_in": "r²SCAN", "starting_structure": "a calculated one from the Alexandria database"}, "values": {"plasma_frequency_eV": 6.24, "rms_fermi_velocity_1e5_m_per_s": 11.1, "resistivity_times_mean_free_path_1e-16_ohm_m2": 14.9, "lowest_plasma_frequency_eV": 5.58, "highest_plasma_frequency_eV": 6.54, "resistivity_times_mean_free_path_along_best_axis_1e-16_ohm_m2": 14.0, "resistivity_times_mean_free_path_along_worst_axis_1e-16_ohm_m2": 17.1}, "ground_state": {"method": "r²SCAN", "program": "dft", "energy_above_hull_meV_per_atom": 57, "magnetic_order": "none"}, "notes_on_the_results": {"notes": ["The plasma frequency is 6.54 eV in the ab plane and 5.58 along c, with a root mean square of 6.24. On their own k-mesh, these sums have 0.23 states per eV and atom at the Fermi level.", "The resistivity times λ is 14.0 × 10⁻¹⁶ Ω m² in the ab plane and 17.1 along c, with a harmonic mean of 14.9."]}, "run_times": {"this_property": ["r²SCAN single point with band energies (11 atoms, 243 k-points, bands at 54 k-points): 14 s on 4 vCPUs (AMD EPYC).", "r²SCAN single point with band energies, 6 runs (11 atoms, 243 k-points): from 9 s (bands at 119 k-points) to 65 s (bands at 320 k-points) on 16 vCPUs, summing to 2.6 min.", "BoltzTraP2, band interpolation and Boltzmann transport, 4 runs (11 atoms): from 15 s (9 bands, 119 irreducible k-points) to 19 s (9 bands, 846 irreducible k-points) on 4 vCPUs (Intel Xeon), summing to 69 s.", "Together these used 48 vCPU-minutes."]}}